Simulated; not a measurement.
{"formula": "CuSc5S8", "space_group": "F-43m", "property": "Seebeck coefficient against doping and temperature", "of": {"carriers": "electrons"}, "method": {"name": "Boltzmann equation at a constant relaxation time, on HSE06's bands with spin–orbit coupling, as our own script fitted them to its levels and r²SCAN's", "program": "The DFT code and BoltzTraP2 26.3.1", "known_error": "In our only tests with gaps over 1 eV in r²SCAN, on three oxides and TiCoSb, whose gaps reach 2.2 eV, it fell short of all 14 measured coefficients, typically by a third."}, "notes": ["BoltzTraP2 interpolated the bands from 46 k-points that symmetry leaves distinct, and misses further points near the edges by about 2 meV.", "Each mass is that of one parabolic band with as many electrons and the same conductivity or Seebeck coefficient.", "While one sign of carrier conducts, the coefficient depends on how the relaxation time changes with energy, and not on its length. The second set of values has scattering in proportion to the density of states, which in doped crystals missed measurements by more, nearly always falling short, and sometimes had the wrong sign.", "The highest power factor is sought among the dopings of 10¹⁷ to 10²¹ per cm³ that give the coefficient the carriers' own sign, and leave the Fermi level within 0.5 eV of the gap.", "Doping only moves the Fermi level in the static crystal's bands, which is crude at 10²¹ per cm³. Phonon drag and polarons are left out, and whether the crystal can be so doped or so heated isn't calculated.", "The remaining notes are on the crystal's structure and ground state.", "r²SCAN puts Cu's and Ag's filled d levels too high, so such a compound's gap is typically 0.6 to 1.1 eV too narrow, and can close."], "values": {"net_doping_per_cm3": [1e+18, 1e+19, 1e+20, 1e+21], "seebeck_coefficient_microvolt_per_K": {"300 K": [-529, -334, -162, -47], "600 K": [-635, -438, -247, -90], "900 K": [-691, -493, -298, -123]}, "seebeck_coefficient_with_scattering_by_density_of_states_microvolt_per_K": {"300 K": [-454, -261, -105, -22], "600 K": [-565, -368, -184, -48], "900 K": [-624, -426, -235, -71]}, "conductivity_over_relaxation_time_1e18_per_ohm_m_s": {"300 K": [0.043, 0.43, 4.2, 38], "600 K": [0.041, 0.41, 4.0, 37], "900 K": [0.038, 0.38, 3.8, 34]}, "fermi_level_above_the_conduction_band_bottom_eV": {"300 K": [-0.09, -0.03, 0.05, 0.23], "600 K": [-0.24, -0.12, 0.01, 0.22], "900 K": [-0.42, -0.24, -0.05, 0.2]}, "conductivity_mass_in_electron_masses": {"300 K": [0.65, 0.65, 0.67, 0.74], "600 K": [0.69, 0.69, 0.7, 0.77], "900 K": [0.73, 0.73, 0.74, 0.82]}, "seebeck_mass_in_electron_masses": {"300 K": [1.3, 1.3, 1.5, 1.6], "600 K": [1.5, 1.5, 1.5, 1.6], "900 K": [1.5, 1.5, 1.5, 1.5]}, "highest_power_factor_over_relaxation_time_1e10_W_per_m_K2_s": {"300 K": 12, "600 K": 33, "900 K": 54}, "doping_at_that_power_factor_per_cm3": {"300 K": 2e+20, "600 K": 4e+20, "900 K": 6e+20}, "seebeck_coefficient_at_that_power_factor_microvolt_per_K": {"300 K": -114, "600 K": -137, "900 K": -154}, "gap_of_these_bands_eV": 2.09}, "structure": {"cell": {"a": 10.577}, "sites": [["Cu", "4a", 0, 0, 0], ["Sc", "4c", 0.25, 0.25, 0.25], ["Sc", "16e", 0.6304, 0.6304, 0.6304], ["S", "16e", 0.3832, 0.3832, 0.3832], ["S", "16e", 0.8715, 0.8715, 0.8715]], "relaxed_in": "r²SCAN", "starting_structure": "a calculated one from the Alexandria database"}, "ground_state": {"method": "r²SCAN", "program": "dft", "energy_above_hull_meV_per_atom": 40, "magnetic_order": "none"}, "notes_on_the_results": {"notes": ["The bands are r²SCAN's, corrected by a fit to HSE06's own levels at 33 k-points. Near the edges the fit misses a point that is left out of it by about 2 meV, on average.", "The bands have a gap of 2.09 eV, against a gap of 1.20 eV in r²SCAN with spin–orbit coupling.", "Within 0.3 eV of their bottom, the conduction bands have minima at Γ (one valley, shared by 2 bands) and at Γ (one valley, 0.06 eV higher)."]}, "run_times": {"this_property": ["r²SCAN+SOC single point with band energies, 3 runs (14 atoms, 3×3×3 k-mesh): from 9 s (bands at 10 k-points) to 39 s (bands at 50 k-points) on 16 vCPUs (Intel Xeon), summing to 71 s.", "r²SCAN+SOC single point with band energies (14 atoms, 3×3×3 k-mesh, bands at 3 k-points): 30 s on 4 vCPUs (Intel Xeon).", "Gaussian-process model of a hybrid's correction to the bands, 3 runs: 1 to 2 s each on 4 vCPUs (Intel Xeon), summing to 4 s.", "HSE06+SOC single point with band energies, 2 runs (14 atoms, 16 k-points, light settings): 3.0 min (bands at 12 k-points) and 4.2 min (bands at 18 k-points) on 16 vCPUs (Intel Xeon).", "BoltzTraP2, band interpolation and Boltzmann transport (14 atoms, 22 bands, 46 irreducible k-points): 7 s on 4 vCPUs (Intel Xeon).", "BoltzTraP2, band interpolation and search for valleys (14 atoms, 22 bands, 46 irreducible k-points): 2 s on 4 vCPUs (Intel Xeon).", "Together these used 2.3 vCPU-hours."]}}